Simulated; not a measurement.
{"formula": "ScI2Br", "space_group": "Immm", "property": "refractive index and optical absorption", "method": {"name": "r²SCAN+rVV10 by independent particles, moved to HSE06's gap, without excitons, local fields, phonons or spin–orbit coupling", "program": "dft", "known_error": "In our tests on 54 crystals with direct gaps over 1.2 eV, it missed the refractive index measured below the gap by 3% on average, while Abbe numbers were about a quarter too high, and absorption near the edge was often only half the measured."}, "notes": ["Local fields would lower the index and the absorption most for light polarised perpendicular to its layers. In our tests on four layered semiconductors, that index less the one within the layers was 0.2 to 0.6 too high, so a large birefringence may be half the real one, and a small one many times too small or of the wrong sign. If p, d or f levels of I form a band edge, spin–orbit coupling mixes them, which can brighten a weak or forbidden transition, though not one that parity forbids, and can shrink the spread between polarisations.", "The onsets share the error of HSE06's gap. In our tests on 150 semiconductors to which it gave 1 to 4 eV, HSE06 missed the measured gap by 0.3 eV on average, and was up to about 1 eV too narrow in ionic ones.", "Coordinates of k are in the reciprocal axes of the conventional cell.", "The remaining notes are on the crystal's structure and ground state.", "The gap of a halide in r²SCAN+rVV10 is typically 25 to 35% too narrow, by our tests.", "With spin–orbit coupling a gap in r²SCAN+rVV10 is usually too narrow, so it needn't be nearer the real one than the gap without."], "caution": "Some of these results are doubtful; see the notes after them.", "values": {"refractive_index_at_long_wavelengths": 2.21, "electronic_permittivity": 4.9, "refractive_index_at_589_nm": 2.38, "refractive_index_at_589_nm_by_polarisation": {"along a": 2.5, "along b": 2.31, "along c": 2.32}, "birefringence_at_long_wavelengths": 0.137, "birefringence_at_589_nm": 0.196, "abbe_number": null, "onset_of_direct_absorption_at_1_per_μm_eV": 2.96, "onset_above_band_gap_eV": 0.37, "onset_of_direct_absorption_at_10_per_μm_eV": 3.3, "direct_absorption_at_589_nm_per_μm": 0, "efficiency_of_an_ideal_solar_cell_0.5_μm_thick_by_direct_absorption_percent": 5.1}, "structure": {"cell": {"a": 4.073, "b": 5.277, "c": 13.102}, "sites": [["Sc", "2a", 0, 0, 0], ["I", "4j", 0.5, 0, 0.1553], ["Br", "2d", 0.5, 0, 0.5]], "relaxed_in": "r²SCAN+rVV10", "starting_structure": "a calculated one from the Alexandria database"}, "ground_state": {"method": "r²SCAN+rVV10", "program": "dft", "energy_above_hull_meV_per_atom": 60, "magnetic_order": "none"}, "notes_on_the_results": {"notes": ["Every transition is moved up by 0.74 eV, which makes the least direct gap 2.69 eV, as in HSE06. The band gap in HSE06 is 2.59 eV, and without phonons nothing is absorbed between the two.", "The transition across r²SCAN+rVV10's least direct gap, at a point near k = (0, 0.37, 1), is weak: its Kane energy 2|p|²/m is 0.03 eV, as a mean over polarisations (0.00 along a, 0.00 along b and 0.10 along c). The first transition at that point whose mean Kane energy is 1 eV or more lies 0.77 eV higher.", "Some polarisation reaches 1 per μm at 2.92 eV, and at 3.28 eV all of them do, a spread of 0.36 eV. By axis, it is first reached at 2.95 eV along a, 3.28 eV along b and 2.92 eV along c.", "Up to 10 eV, the mean ε₂, smoothed by 0.1 eV, has peaks of 7.1 at 3.9 eV and 4.6 at 5.1 eV.", "The mean index rises by 0.1655 from 656 to 486 nm, for an Abbe number of 8.3, which doesn't count, since the crystal absorbs at or near those wavelengths.", "Sunlight (AM1.5G) offers 5.2 mA/cm² above the band gap of 2.59 eV, of which a film 500 nm thick on a mirror, with no reflection at its front, absorbs 2.4 by direct transitions. With only the radiative loss of a perfect absorber with that gap, a film's efficiency would be 5.1%.", "Spin–orbit coupling, which is left out, narrows the least direct gap by 0.08 eV, and may move the onsets by as much.", "The remaining notes are on the crystal's structure and ground state.", "The crystal's relaxation moved far from the starting structure.", "The crystal's relaxation began in space group C2/m with 4 atoms in the primitive cell, and ended within 0.03 Å of the higher symmetry of space group Immm."]}, "run_times": {"this_property": ["HSE06 single point with band energies (4 atoms, 72 k-points, bands at 4 k-points): 13 s on 16 vCPUs (Intel Xeon).", "r²SCAN+rVV10 single point with independent-particle optics (4 atoms, 144 k-points, 56 bands, k·p interpolation between the k-points): 44 s on 4 vCPUs (Intel Xeon).", "r²SCAN+rVV10 single point with independent-particle optics (4 atoms, 144 k-points, 1 k-point for the optics, 14 empty bands): 23 s on 4 vCPUs (Intel Xeon).", "Together these used 7.9 vCPU-minutes."]}}